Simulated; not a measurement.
{"formula": "Pt3Zn", "space_group": "C2/m", "property": "plasma frequency and Fermi velocity", "method": {"name": "r²SCAN", "program": "The DFT code and BoltzTraP2 26.3.1", "known_error": "In our tests on 28 metals, its plasma frequencies missed the measured ones by 13% in the median and were mostly too high, most of all in the magnets Fe and FeSn, at 1.7 and 2.6 times the measured."}, "notes": ["BoltzTraP2 interpolated the bands from 7082 irreducible k-points. The sums over the Fermi surface are at 300 K, without spin–orbit coupling. The plasma frequency is Drude's, unscreened. All electrons are taken to have one mean free path λ, which isn't calculated. Correlations that make electrons heavier are left out."], "structure": {"cell": {"a": 9.184, "b": 2.782, "c": 4.75, "beta": 102.08}, "sites": [["Pt", "2a", 0, 0, 0], ["Pt", "4i", 0.2425, 0, 0.7456], ["Zn", "2d", 0, 0.5, 0.5]], "relaxed_in": "r²SCAN", "starting_structure": "a calculated one from the Alexandria database"}, "values": {"plasma_frequency_eV": 5.81, "rms_fermi_velocity_1e5_m_per_s": 4.89, "resistivity_times_mean_free_path_1e-16_ohm_m2": 8.05, "lowest_plasma_frequency_eV": 4.62, "highest_plasma_frequency_eV": 7.31, "resistivity_times_mean_free_path_along_best_axis_1e-16_ohm_m2": 5.11, "resistivity_times_mean_free_path_along_worst_axis_1e-16_ohm_m2": 11.9}, "ground_state": {"method": "r²SCAN", "program": "dft", "energy_above_hull_meV_per_atom": 43, "magnetic_order": "none"}, "notes_on_the_results": {"notes": ["The plasma frequency is 7.31 eV along b, 5.16 at 6° from c and 4.62 at 6° from the normal to the bc plane, with a root mean square of 5.81. On their own k-mesh, these sums have 0.80 states per eV and atom at the Fermi level.", "The resistivity times λ is 5.11 × 10⁻¹⁶ Ω m² along b, 10.8 at 2° from c and 11.9 at 2° from the normal to the bc plane, with a harmonic mean of 8.05.", "The remaining notes are on the crystal's structure and ground state.", "The crystal lies 43 meV per atom above another structure of this formula, a measured one (COD 1522607) in space group Pm-3m."]}, "run_times": {"this_property": ["r²SCAN single point with band energies, 4 runs (4 atoms, 784 k-points): from 19 s (bands at 320 k-points) to 29 s (bands at 338 k-points) on 4 vCPUs (Intel Xeon), summing to 93 s.", "r²SCAN single point with band energies, 7 runs (4 atoms, 784 k-points): from 8 s (bands at 914 k-points) to 18 s (bands at 1,771 k-points) on 16 vCPUs (Intel Xeon), summing to 94 s.", "BoltzTraP2, band interpolation and Boltzmann transport, 3 runs (4 atoms, 6 bands): from 11 s (338 irreducible k-points) to 35 s (2,471 irreducible k-points) on 4 vCPUs (Intel Xeon), summing to 59 s.", "BoltzTraP2, band interpolation and Boltzmann transport (4 atoms, 6 bands, 7,082 irreducible k-points): 1.9 min on 32 vCPUs (AMD EPYC).", "Together these used 97 vCPU-minutes."]}}